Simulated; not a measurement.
{"formula": "Ru3Al2Sn", "space_group": "P4/mmm", "property": "optical response and colour of a metal", "method": {"name": "r²SCAN", "program": "dft", "known_error": "In our tests on 21 metals, its reflectance near 633 nm missed the measured one by 4 percentage points in the median, but by 19 to 28 in copper, TiN and AuAl₂, and in an earlier test by 38 in VN."}, "notes": ["The spectrum is that of independent particles, without local fields or spin–orbit coupling. The free electrons' damping isn't calculated, but taken as 0.1 eV. The transitions between bands are smeared by 0.1 eV, and their lifetimes, which would smooth peaks and dips, are left out.", "A reflectance is a flat surface's at normal incidence, and the colour is that of its mirror reflection in daylight. They and ε are means over polarisations. The film is free-standing and has that mean ε, and the sunlight is AM1.5G. The sphere is far smaller than the wavelength, and a value for a range is a mean over photon energy. The dip is the lowest clear local minimum from 390 to 750 nm, and its place is only rough.", "The lowest plasmon is taken as the first energy at which ε₁ rises through zero with an ε₂ under 2, or under 5 if that zero is sharp. The strongest peak of energy loss can lie far higher. Over 8 eV ε₁ often grazes zero, so the plasmon can be many eV wide, and another zero could have counted. Its energy hasn't been tested against measurement."], "values": {"unscreened_plasma_energy_of_free_electrons_eV": 6.5, "least_unscreened_plasma_energy_over_polarisations_eV": 6.2, "polarisation_of_plasmon_and_onset": "none, as they are those of the mean ε", "lowest_plasmon_eV": 21.51, "interband_onset_eV": null, "reflectance_percent": {"450 nm": 45, "550 nm": 38, "633 nm": 30, "650 nm": 29}, "permittivity_at_633_nm": {"ε1": 5.4, "ε2": 7.2}, "dip_in_reflectance": {"wavelength_nm": 700, "reflectance_percent": 26}, "interband_ε2": {"0.5 eV": 15, "0.75 eV": 6.2, "1 eV": 3.5, "1.25 eV": 2.4, "1.5 eV": 2.9, "2 eV": 7.1, "3 eV": 12, "5 eV": 5.4}, "colour_CIELAB": {"L*": 68, "a*": -4, "b*": -9, "C*": 10}, "sunlight_absorbed_by_an_opaque_piece_percent": 43, "daylight_through_a_10_nm_film_percent": 38, "width_of_hyperbolic_range_eV": 0.0, "absorption_of_a_small_sphere_in_water_um2_per_um3": {"400 to 700 nm": 14, "700 to 1350 nm": 14}, "mean_interband_ε2_from_800_to_2500_nm": 4.8}, "structure": {"cell": {"a": 3.063, "c": 9.139}, "sites": [["Ru", "1a", 0, 0, 0], ["Ru", "2g", 0, 0, 0.3225], ["Al", "2h", 0.5, 0.5, 0.1569], ["Sn", "1d", 0.5, 0.5, 0.5]], "relaxed_in": "r²SCAN", "starting_structure": "a calculated one from the Alexandria database"}, "ground_state": {"method": "r²SCAN", "program": "dft", "energy_above_hull_meV_per_atom": 29, "magnetic_order": "none"}, "notes_on_the_results": {"notes": ["The free electrons' plasma energy is 6.50 eV (6.7 across c and 6.2 along c). The mean ε₁ first rises through zero at 1.67 eV, but with an ε₂ of 4.8 that is too damped to count as a plasmon. With such a loss a zero counts only if its width is under a fifth of its energy, and this one's width is 0.37 eV. The lowest zero that is sharp, or has little loss, is the plasmon at 21.51 eV. By axis, the lowest plasmons are: none under 8 eV (a zero at 1.66 eV is too damped) across c and 1.68 eV along c.", "Up to 8 eV, the mean ε₂ of the transitions between bands has local peaks of 15 at 2.7 eV and 12 at 6.8 eV. It is already over 1 at 0.3 eV, the lowest energy that is looked at, so no onset is given. A clear window, in which it stays under 1 just above the plasmon, is looked for only where the plasmon lies under 5 eV.", "Between 0.5 and 5 eV, a small sphere of it in water absorbs with its most prominent peak at 1.54 eV, where its cross-section for each volume is 39 μm² per μm³ and ε is −4.1 + 4.0i for the polarisation that absorbs most. By 5 eV that cross-section has risen further, to 51. The sphere's plasmon needs ε₁ near −3.5 and a small ε₂.", "From 3.83 eV to 4.03 eV, ε₁ is negative for one polarisation and positive for another. But to count as hyperbolic it has to be larger in size than ε₂ in both, and no such range is 0.05 eV wide. Within that stretch it comes nearest at 3.92 eV, where ε is 1.2 + 11i across c and −0.46 + 9.6i along c."]}, "run_times": {"this_property": ["r²SCAN single point with independent-particle optics (6 atoms, 726 k-points, 363-point k-mesh for the optics, 77 bands, k·p interpolation between the k-points): 42 s on 4 vCPUs (AMD EPYC)."]}}